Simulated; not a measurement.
{"material": "amorphous SiO₂/largely crystalline HfO₂ with an oxide layer of 75% Zr and 25% P", "family": "dipole layers between amorphous silica and largely crystalline hafnia", "design": {"dopant": "P", "codopant": "Zr", "share": 75}, "added_cations_1e14_per_cm2": {"P": 1.81, "Zr": 5.44}, "method": "Learned potentials made this structure. NEP89 quenched the two films, and PET-MAD relaxed them, and then, with every mass set to 25 u, melted the middle of the stack at 5000 K, held it at 3200 K for 4.5 ps, cooled it to 1400 K in 9 ps and then to 100 K, and relaxed it. r²SCAN at 500 eV (PAW, Γ point, dipole correction) then relaxed it for up to 12 steps, towards 0.12 eV/Å. Atoms tagged 0 stayed where the potentials put them, and those tagged 2 moved as one body. The undoped stacks' and crystalline oxides' values were calculated beforehand in the DFT code, with the same PAW files. A threshold shift is the vacuum step of a blank, which is the same stack with a layer of HfO₂, less this stack's. In trials with P alone, no chain of bonds joined the silica to the hafnia in 3 of 16 cells. The shift of such a cell is that of two separate faces with the oxide between them, and not of a bonded gate stack.", "check_against_measurements": "This method missed its check: for six elements, differences between mean shifts were 0.32 V off, where 0.25 was allowed and predicting no change gives 0.44. That supports a large change's direction, and not its size. The other quantities are unchecked. No measured shift was compared for P. No measured shift was compared for Zr.", "limits": "There is no silicon channel, gate metal or fixed charge, and the layer was put at the interface by hand. The potentials have no explicit long-range electrostatics. PET-MAD's energies favour large dipoles more than r²SCAN's do, so it probably exaggerates differences between layers. The slab's free faces can set its gap. The melt's height is fixed by an assumed volume for each oxide, which the added thickness mostly repeats.", "note": "This is one small glass. Its step scatters from glass to glass by 0.6 to 1.2 V, depending on the layer, so only the mean of many is a prediction. A state's shares are as the DFT code divides it among the atoms, and another division would give other shares.", "zero_of_the_shifts": "The blank only adds HfO₂ to HfO₂, which should shift nothing, yet its vacuum step lies 0.26 ± 0.05 V from that of the stack with no layer, for an unknown cause. So the zero of these shifts is unsure by about that much, and those from the blank were mostly more negative than the measured ones. This layer's mean shift is negative from the blank and positive from the stack with no layer, so the calculation doesn't show which way it moves a threshold.", "threshold_shift_of_all_cells_V": {"mean": -0.114, "standard_error": 0.075, "cells": 125, "mean_from_the_stack_with_no_layer": 0.138}, "r2SCAN": {"vacuum_step_hafnia_less_silica_eV": -1.558, "slab_gap_eV": 4.287, "highest_filled_state_shares": {"Si": 0.01, "O": 0.95, "Hf": 0.03, "P": 0.0, "Zr": 0.02}, "lowest_empty_state_shares": {"Si": 0.0, "O": 0.39, "Hf": 0.59, "P": 0.0, "Zr": 0.02}, "threshold_shift_V": 0.14, "largest_force_left_eV_per_angstrom": 0.732, "dopants": {"P": {"effective_coordination_number": 3.99, "oxygen_bond_angstrom": 1.531, "share_of_its_oxygens_on_Si": 0.25, "share_of_its_oxygens_on_Hf": 0.38}, "Zr": {"effective_coordination_number": 4.91, "oxygen_bond_angstrom": 2.056, "share_of_its_oxygens_on_Si": 0.45, "share_of_its_oxygens_on_Hf": 0.48}}, "Si_O_Si_bridges": 42, "oxygens_on_one_Si": 13, "O_O_bonds": 0}, "structure_from_the_learned_potentials": {"cell_angstrom": [10.5, 10.5, 29.0], "elements": "Si O O Si Si Si Si O O Si Si O Si O O O O O O Si O O Si O O O O Si O Si O Si O O O O O O Si O O O Si O Si O Si Si O Si O Si Si O O Si O O O O O O O Si O Si O O O O O O O O O Hf Hf Hf O O O Hf O Hf O Hf O Hf Hf Hf O O O Hf O O Hf Hf O O Hf Hf O O O Hf O O Hf O O Hf O O O O O Hf Hf O O Hf O O Hf O O Hf Hf O O O O O O O O O O O Hf O O O O O O O P O O Zr Zr Zr Zr O O P O Zr O O O O Zr O O O O", "tags": "0001100000110101011101100110010111110111010011111000110111100100101010101212122222122221221121121121212111221112112121221122122221112112112111221111111111111111111111111", "positions_angstrom": [[0.76, 0.581, 5.699], [4.452, 4.374, 7.865], [8.65, 3.185, 6.588], [2.624, 2.595, 12.542], [9.803, 4.977, 10.244], [4.683, 7.5, 6.398], [5.706, 1.906, 5.791], [0.191, 9.733, 6.405], [2.17, 0.05, 5.046], [8.631, 1.666, 5.999], [7.233, 6.283, 10.24], [4.637, 8.523, 10.338], [9.533, 9.768, 7.548], [4.511, 3.809, 18.179], [4.379, 6.017, 5.785], [9.238, 3.992, 11.389], [1.183, 1.844, 6.624], [0.947, 1.322, 9.538], [8.837, 6.269, 10.224], [8.476, 2.584, 11.732], [5.341, 3.475, 5.526], [5.818, 10.413, 9.227], [5.448, 3.485, 11.844], [3.704, 10.429, 7.301], [3.813, 7.754, 7.754], [5.172, 0.191, 11.811], [0.783, 5.541, 10.526], [9.352, 4.511, 7.192], [2.787, 3.875, 5.888], [1.896, 7.253, 13.896], [4.206, 8.718, 5.408], [6.731, 5.959, 13.343], [9.914, 9.902, 9.122], [6.842, 2.698, 11.658], [0.309, 0.612, 15.4], [8.829, 2.297, 13.291], [7.197, 1.58, 5.248], [7.244, 9.248, 11.225], [4.934, 4.748, 9.352], [9.158, 9.687, 13.885], [8.646, 0.603, 7.241], [6.542, 4.929, 9.666], [1.56, 3.396, 6.835], [2.054, 3.38, 8.38], [3.697, 7.584, 9.405], [0.832, 6.22, 14.543], [1.25, 7.007, 11.088], [2.257, 2.251, 9.541], [2.142, 7.732, 9.913], [7.62, 7.162, 7.547], [9.89, 1.242, 5.005], [4.726, 0.668, 8.331], [5.756, 9.682, 10.693], [9.542, 4.345, 15.633], [8.622, 8.436, 7.544], [10.203, 0.558, 10.225], [6.91, 7.276, 9.018], [3.626, 1.418, 9.296], [2.196, 2.914, 11.034], [9.582, 4.357, 8.788], [0.354, 4.46, 6.556], [0.024, 10.418, 11.663], [4.675, 0.869, 5.071], [4.265, 4.461, 6.24], [8.946, 1.554, 10.565], [3.661, 10.243, 5.676], [4.154, 6.078, 9.777], [8.454, 5.859, 6.963], [2.237, 6.804, 12.376], [5.608, 1.663, 7.408], [4.645, 3.601, 10.438], [6.298, 7.531, 6.66], [7.172, 6.4, 17.043], [6.578, 1.485, 23.992], [4.957, 1.553, 20.364], [5.14, 1.484, 22.466], [6.72, 1.244, 17.513], [10.395, 4.979, 22.462], [6.252, 10.233, 22.18], [9.023, 4.978, 23.93], [3.726, 6.739, 21.987], [10.39, 1.483, 22.464], [7.342, 4.879, 14.464], [5.138, 8.485, 22.472], [3.724, 10.237, 21.984], [7.725, 10.232, 23.564], [8.984, 3.224, 21.979], [3.702, 6.597, 19.881], [7.728, 6.731, 23.565], [7.729, 3.228, 23.562], [8.106, 7.026, 13.838], [9.438, 8.043, 16.088], [3.767, 8.489, 23.944], [9.247, 9.998, 16.009], [10.155, 5.02, 20.349], [8.978, 6.734, 21.98], [3.969, 10.424, 19.762], [8.987, 10.072, 19.79], [1.326, 8.484, 23.992], [7.713, 4.814, 19.519], [2.475, 6.734, 23.569], [8.999, 3.194, 19.831], [6.261, 3.232, 22.171], [10.158, 1.357, 20.309], [2.417, 4.751, 19.958], [1.038, 5.391, 18.599], [1.012, 3.231, 22.171], [6.584, 4.98, 23.992], [0.922, 1.412, 18.457], [5.01, 4.942, 20.385], [4.703, 1.465, 17.104], [2.477, 3.231, 23.566], [4.719, 9.068, 13.83], [4.459, 8.503, 20.316], [1.004, 6.733, 22.178], [7.708, 8.37, 19.361], [1.002, 10.234, 22.178], [8.889, 6.698, 19.787], [2.473, 10.235, 23.568], [9.019, 8.483, 23.935], [7.825, 1.522, 19.207], [6.151, 4.875, 18.186], [3.768, 1.484, 23.941], [3.733, 3.23, 21.983], [3.74, 3.26, 19.868], [6.253, 6.734, 22.181], [1.332, 4.981, 23.992], [10.389, 8.484, 22.464], [5.144, 4.981, 22.468], [6.891, 3.337, 17.013], [7.369, 9.808, 16.909], [10.051, 8.444, 20.34], [8.975, 10.234, 21.978], [9.776, 6.295, 18.098], [2.446, 1.558, 19.741], [6.579, 8.483, 23.995], [2.903, 10.362, 17.875], [5.612, 10.148, 18.625], [1.326, 1.487, 23.993], [5.596, 6.791, 14.214], [8.686, 6.277, 15.768], [1.785, 4.802, 16.883], [3.772, 4.982, 23.937], [9.018, 1.478, 23.937], [3.277, 7.183, 14.794], [5.69, 4.853, 12.611], [2.48, 1.019, 12.946], [8.342, 1.429, 16.209], [4.671, 7.873, 14.757], [3.37, 0.357, 15.361], [10.069, 10.39, 18.106], [6.211, 8.357, 17.868], [7.734, 2.873, 14.951], [0.97, 4.349, 15.218], [8.683, 8.432, 12.389], [1.865, 3.473, 13.637], [10.423, 7.754, 11.66], [3.324, 0.91, 16.77], [1.45, 8.782, 13.956], [0.711, 0.021, 13.587], [2.083, 7.038, 18.886], [6.967, 6.715, 11.789], [5.112, 6.678, 18.441], [10.479, 3.175, 18.461], [4.657, 0.647, 13.657], [2.208, 1.988, 16.921], [5.044, 8.272, 16.164], [4.287, 2.681, 12.733], [6.131, 1.669, 14.509]]}, "structure_after_r2SCAN": {"cell_angstrom": [10.5, 10.5, 29.0], "elements": "Si O O Si Si Si Si O O Si Si O Si O O O O O O Si O O Si O O O O Si O Si O Si O O O O O O Si O O O Si O Si O Si Si O Si O Si Si O O Si O O O O O O O Si O Si O O O O O O O O O Hf Hf Hf O O O Hf O Hf O Hf O Hf Hf Hf O O O Hf O O Hf Hf O O Hf Hf O O O Hf O O Hf O O Hf O O O O O Hf Hf O O Hf O O Hf O O Hf Hf O O O O O O O O O O O Hf O O O O O O O P O O Zr Zr Zr Zr O O P O Zr O O O O Zr O O O O", "tags": "0001100000110101011101100110010111110111010011111000110111100100101010101212122222122221221121121121212111221112112121221122122221112112112111221111111111111111111111111", "positions_angstrom": [[0.76, 0.581, 5.699], [4.452, 4.374, 7.865], [8.65, 3.185, 6.588], [2.577, 2.104, 12.322], [9.766, 4.861, 10.285], [4.683, 7.5, 6.398], [5.706, 1.906, 5.791], [0.191, 9.733, 6.405], [2.17, 0.05, 5.046], [8.631, 1.666, 5.999], [7.132, 6.166, 10.261], [4.661, 8.47, 10.283], [9.533, 9.768, 7.548], [4.409, 2.962, 17.696], [4.379, 6.017, 5.785], [9.228, 3.78, 11.339], [1.183, 1.844, 6.624], [0.983, 1.2, 9.433], [8.75, 6.13, 10.434], [8.412, 2.371, 11.578], [5.341, 3.475, 5.526], [5.85, 10.349, 9.141], [5.397, 3.226, 11.761], [3.704, 10.429, 7.301], [3.813, 7.754, 7.754], [5.417, 0.008, 11.721], [0.738, 5.441, 10.538], [9.352, 4.511, 7.192], [2.787, 3.875, 5.888], [2.045, 6.844, 13.716], [4.206, 8.718, 5.408], [6.762, 5.605, 13.325], [9.979, 9.778, 9.111], [6.788, 2.498, 11.378], [0.202, 0.114, 15.329], [8.674, 2.065, 13.142], [7.197, 1.58, 5.248], [7.336, 8.96, 11.051], [4.93, 4.689, 9.346], [9.131, 9.211, 13.67], [8.646, 0.603, 7.241], [6.547, 4.8, 9.626], [1.56, 3.396, 6.835], [2.054, 3.38, 8.38], [3.718, 7.534, 9.369], [1.147, 5.598, 14.159], [1.293, 6.917, 10.965], [2.239, 2.194, 9.47], [2.144, 7.618, 9.774], [7.62, 7.162, 7.547], [9.89, 1.242, 5.005], [4.726, 0.668, 8.331], [5.892, 9.512, 10.543], [9.45, 3.864, 15.346], [8.622, 8.436, 7.544], [10.296, 0.428, 10.219], [6.936, 7.156, 9.012], [3.655, 1.413, 9.305], [2.116, 2.804, 10.982], [9.582, 4.357, 8.788], [0.354, 4.46, 6.556], [0.21, 10.462, 11.701], [4.675, 0.869, 5.071], [4.265, 4.461, 6.24], [8.967, 1.36, 10.452], [3.661, 10.243, 5.676], [4.228, 6.055, 9.772], [8.454, 5.859, 6.963], [2.38, 6.695, 12.152], [5.608, 1.663, 7.408], [4.557, 3.574, 10.426], [6.298, 7.531, 6.66], [7.107, 5.959, 17.316], [6.31, 0.806, 23.429], [4.639, 0.918, 19.829], [4.872, 0.805, 21.903], [6.496, 0.619, 17.224], [10.127, 4.301, 21.899], [5.984, 9.554, 21.616], [8.755, 4.299, 23.367], [3.458, 6.061, 21.424], [10.122, 0.805, 21.9], [7.022, 4.546, 14.711], [4.869, 7.806, 21.909], [3.456, 9.558, 21.421], [7.457, 9.554, 23.001], [8.716, 2.545, 21.416], [3.361, 5.931, 19.336], [7.46, 6.053, 23.001], [7.46, 2.55, 22.999], [8.338, 6.195, 13.503], [9.13, 7.493, 15.74], [3.499, 7.81, 23.381], [9.092, 9.451, 15.752], [9.892, 4.374, 19.809], [8.71, 6.055, 21.416], [3.599, 9.81, 19.272], [8.638, 9.391, 19.204], [1.058, 7.806, 23.428], [7.418, 4.18, 19.289], [2.207, 6.055, 23.006], [8.691, 2.538, 19.281], [5.993, 2.553, 21.608], [9.911, 0.727, 19.755], [2.177, 4.11, 19.47], [0.758, 4.737, 18.177], [0.744, 2.553, 21.608], [6.316, 4.301, 23.429], [0.644, 0.802, 17.923], [4.738, 4.278, 19.813], [4.554, 0.743, 16.358], [2.209, 2.553, 23.002], [4.699, 8.758, 13.642], [4.287, 7.819, 19.633], [0.736, 6.055, 21.615], [7.265, 7.719, 19.352], [0.734, 9.556, 21.615], [8.505, 6.05, 19.247], [2.205, 9.556, 23.005], [8.751, 7.805, 23.371], [7.518, 0.86, 18.935], [5.882, 4.244, 17.934], [3.5, 0.806, 23.377], [3.465, 2.552, 21.42], [3.422, 2.566, 19.324], [5.985, 6.056, 21.618], [1.063, 4.302, 23.428], [10.121, 7.806, 21.901], [4.876, 4.302, 21.904], [6.977, 2.725, 16.995], [7.468, 9.202, 17.234], [9.747, 7.765, 19.761], [8.706, 9.556, 21.414], [9.558, 5.631, 17.586], [2.137, 0.89, 19.272], [6.311, 7.804, 23.431], [2.652, 9.798, 17.324], [5.264, 9.654, 18.218], [1.058, 0.808, 23.43], [5.959, 6.739, 14.261], [8.503, 5.7, 15.783], [1.731, 4.207, 16.567], [3.504, 4.304, 23.373], [8.75, 0.8, 23.374], [3.494, 6.731, 14.521], [5.728, 4.496, 12.664], [2.679, 0.487, 12.442], [8.038, 0.746, 15.851], [4.754, 7.607, 14.607], [2.876, -0.056, 14.814], [9.982, 9.697, 17.687], [5.851, 7.734, 17.879], [7.654, 2.488, 14.845], [0.886, 3.822, 14.904], [8.666, 7.936, 12.242], [1.669, 2.54, 13.561], [10.529, 7.734, 11.539], [3.07, 0.389, 16.275], [1.418, 8.274, 13.997], [0.93, -0.378, 13.564], [1.72, 6.443, 18.485], [6.708, 6.53, 11.773], [4.696, 5.966, 17.835], [10.204, 2.563, 17.914], [4.632, 0.328, 13.412], [2.115, 1.561, 16.598], [4.948, 8.107, 16.015], [4.205, 2.399, 12.594], [6.023, 1.47, 14.252]]}, "run_times": ["melt and quench of 2 cells with the learned potential PET-MAD, 64 runs (169 atoms): 2,249 to 5,240 s each on 4 vCPUs (AMD EPYC, Intel Xeon).", "r²SCAN relaxation, 126 runs (169 atoms): 118 to 813 s each on 16 vCPUs (AMD EPYC, Intel Xeon).", "HSE06 single point, 3 runs (169 atoms): 500 to 731 s each on 16 vCPUs (AMD EPYC)."]}